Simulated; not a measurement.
{"formula": "Sc3Cu2", "space_group": "P4/mbm", "property": "Bader charges", "method": {"name": "r²SCAN, with Bader's analysis of the density", "program": "our DFT code", "known_error": "In our tests on over 100 crystals, our DFT code's and VASP's mean charges of an element differed by 0.01 e in the median, and by about 0.3 e at most, in perchlorates, where our DFT code's match a calculation with all the electrons."}, "notes": ["Sites are numbered by element in the order of the structure's list, and are given only where an element's atoms differ by 0.05 e or more.", "A Bader charge is not an oxidation state: in a salt it's usually smaller, and in an alloy it also counts how the atoms share the space.", "Our own script averages the atoms' charges, and gives any maximum of the density on a bond between two like atoms of a non-metal or metalloid to those atoms.", "Electrons between the atoms, as in an electride, count as an atom's unless the density has a maximum there."], "caution": "The crystal's structure or ground state is in some doubt; see the notes after the results.", "values": {"mean_charges_e": {"Sc": 1.26, "Cu": -1.89}, "charges_of_unlike_sites_e": {"Sc1": 0.96, "Sc2": 1.41}, "mean_basin_volumes_Å3": {"Sc": 14.2, "Cu": 26.1}}, "structure": {"cell": {"a": 7.414, "c": 3.445}, "sites": [["Sc", "2a", 0, 0, 0], ["Sc", "4h", 0.1636, 0.6636, 0.5], ["Cu", "4g", 0.3737, 0.8737, 0]], "relaxed_in": "r²SCAN", "starting_structure": "a guess, made by putting other elements into a known structure and scaling its cell"}, "ground_state": {"method": "r²SCAN", "program": "our DFT code", "energy_above_hull_meV_per_atom": 68, "magnetic_order": "ferromagnetic"}, "notes_on_the_results": {"notes": ["The remaining notes are on the crystal's structure and ground state.", "Another structure of this formula, one from Alexandria in space group P4/mmm, lies 35 meV per atom below the crystal.", "DFT often gives a metal weak moments that the real one lacks, so this one's may not be real."]}, "run_times": {"this_property": ["Our DFT code, r²SCAN single point with Bader charges (10 atoms, 500 k-points, spin-polarised): 50 s on 16 vCPUs (Intel Xeon)."]}}